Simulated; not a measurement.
{"formula": "ZnMnF6", "space_group": "R-3", "property": "lattice thermal conductivity", "of": {"temperature_K": 300}, "method": {"name": "the phonons' Boltzmann equation with three-phonon, four-phonon and isotope scattering but none by spins, and wave-like tunnelling between branches, on forces from r²SCAN+U", "program": "The DFT code, phono3py 4.13 and FourPhonon 1.3, with our own scripts for the force constants", "known_error": "In our test of r²SCAN near 300 K on 44 crystals that are bonded in three dimensions, it lay typically 13% above single crystals' measured values and 50% above polycrystals', and one in ten was off by a factor of 2. None of those was a metal or a magnet, or held hydrogen."}, "notes": ["The crystal is taken as perfectly ordered, and any mixing of its elements on one kind of site, as in a solid solution, would usually lower the conductivity, and greatly if their masses differ widely.", "The conductivity is a mean over directions, for the perfect lattice as it is at 0 K, whether or not that survives to this temperature.", "The force constants were fitted to the forces in 170 randomly displaced supercells, with Born charges found by perturbation theory with PBEsol+U, on the crystal as relaxed in that, with a U of 3.9 eV on Mn.", "The forces are those of the ferromagnetic state that was calculated, at 0 K. Heat that the spins carry is left out, and so is their scattering of phonons. That scattering would lower the lattice's part, above all where the spins are disordered. In our test at 300 K, MnF₂, MnO and MnTe, and NiO and Fe₂O₃ with a U, came out at 0.7 to 1.4 times their measured conductivities, but Cr₂O₃ at 3.4 times.", "The strongest bonds set the cubic forces' share, which says little of a loosely held atom.", "The carriers' medians are weighted by the heat that each mode carries, and that of the free path needn't be the product of the other two. These medians follow whichever modes still carry the heat, so more scattering can raise them.", "Branches are counted from the lowest at each wavevector.", "The phonons' mesh has 1,089 wavevectors, and a listed mode's share of the heat is that of all its equivalent wavevectors together. The modes nearest Γ also stand for the longer waves that the mesh misses, so their shares, and those of the lowest frequencies, depend on the mesh.", "Tunnelling between branches is in the conductivity, and is left out of the shares of the heat and of the medians.", "The heat capacity and the diffusivity too are the vibrations' alone.", "Wavevectors q are in the reciprocal axes of the conventional cell.", "The remaining notes are on the crystal's structure and ground state.", "In our tests on five chlorides and bromides, the gap in r²SCAN with a U was up to 1.5 eV too narrow. We have tested no fluoride, whose gap may be several eV too narrow.", "r²SCAN+U can choose the wrong magnetic order, or give one to a crystal that really has none."], "structure": {"cell": {"a": 4.939, "c": 13.283}, "sites": [["Zn", "3a", 0, 0, 0], ["Mn", "3b", 0, 0, 0.5], ["F", "18f", 0.0207, 0.3823, 0.2457]], "relaxed_in": "r²SCAN+U (U = 1.7 eV on Mn)", "starting_structure": "a calculated one from the Materials Project"}, "values": {"conductivity_W_per_m_K": 5.4, "conductivity_by_axis_W_per_m_K": {"a": 4.8, "b": 4.8, "c": 6.5}, "isotopically_pure_conductivity_W_per_m_K": 5.4, "conductivity_in_100_nm_grains_W_per_m_K": 4.0, "conductivity_by_axis_within_one_100_nm_grain_W_per_m_K": {"a": 3.6, "b": 3.6, "c": 4.9}, "frequency_below_which_heat_is_carried_in_100_nm_grains_cm-1": {"50%": 71, "90%": 185}, "percent_of_heat_by_the_lowest_three_branches_in_100_nm_grains": 83, "lattice_thermal_diffusivity_mm2_per_s": 1.9, "isochoric_heat_capacity_MJ_per_m3_K": 2.86, "heat_carriers": {"median_free_path_nm": 18, "median_speed_km_per_s": 3.1, "median_lifetime_ps": 6.7, "percent_of_heat_capacity_that_carries_half_the_heat": 1.5}, "frequency_below_which_heat_is_carried_cm-1": {"50%": 61, "90%": 150}, "percent_of_heat_by_frequency_cm-1": {"0 to 50": 40, "50 to 100": 44, "100 to 150": 6, "150 to 200": 3, "200 to 250": 2, "250 to 300": 1, "over 300": 5}, "percent_of_heat_by_branch": {"1": 40, "2": 32, "3": 16, "4": 1, "5": 1, "6": 3, "7 to 24": 8}, "modes_that_carry_the_most_heat": [{"branch": 1, "at": "q = (1/11, 0, 0)", "equivalent_wavevectors": 6, "frequency_cm-1": 19, "speed_km_per_s": 3.9, "lifetime_ps": 56, "percent_of_heat": 6.4}, {"branch": 2, "at": "q = (1/11, 0, 0)", "equivalent_wavevectors": 6, "frequency_cm-1": 23, "speed_km_per_s": 4.4, "lifetime_ps": 33, "percent_of_heat": 5.0}, {"branch": 3, "at": "q = (1/11, 0, 0)", "equivalent_wavevectors": 6, "frequency_cm-1": 31, "speed_km_per_s": 5.2, "lifetime_ps": 14, "percent_of_heat": 2.9}, {"branch": 2, "at": "q = (0, 1/11, 1/3)", "equivalent_wavevectors": 6, "frequency_cm-1": 30, "speed_km_per_s": 3.6, "lifetime_ps": 23, "percent_of_heat": 2.3}, {"branch": 3, "at": "q = (0, 0, 1/3)", "equivalent_wavevectors": 2, "frequency_cm-1": 42, "speed_km_per_s": 4.9, "lifetime_ps": 24, "percent_of_heat": 2.1}, {"branch": 1, "at": "q = (0, 1/11, 1/3)", "equivalent_wavevectors": 6, "frequency_cm-1": 25, "speed_km_per_s": 2.6, "lifetime_ps": 37, "percent_of_heat": 1.9}, {"branch": 1, "at": "q = (1/11, 0, 1/3)", "equivalent_wavevectors": 6, "frequency_cm-1": 24, "speed_km_per_s": 2.2, "lifetime_ps": 47, "percent_of_heat": 1.8}, {"branch": 2, "at": "q = (1/11, 1/11, 1/3)", "equivalent_wavevectors": 6, "frequency_cm-1": 39, "speed_km_per_s": 3.5, "lifetime_ps": 18, "percent_of_heat": 1.4}], "heat_capacity_weighted_anharmonic_linewidth_percent_of_frequency": 3.0, "cubic_forces_at_classical_thermal_displacements_percent_of_harmonic": 17, "four_phonon_percent_of_heat_carrying_phonons_scattering": 12, "tunnelling_percent_of_conductivity": 6}, "ground_state": {"method": "r²SCAN+U", "program": "dft", "energy_above_hull_meV_per_atom": 0, "magnetic_order": "ferromagnetic"}, "notes_on_the_results": {"notes": ["The conductivity would be 13% higher without four-phonon scattering, and 1% higher in the relaxation-time approximation.", "Our own correction for the longest sound waves, which phono3py's mesh samples poorly, gives 11% of the conductivity.", "The grains' walls are taken to scatter every phonon. The conductivity in grains includes 0.31 W/(m K) of tunnelling, which was calculated again with the walls' scattering added to the modes' widths. The values by axis within one grain include tunnelling.", "Tunnelling isn't calculated again for the mean values without four-phonon scattering and with one isotope of each element, but is held at 0.31 W/(m K).", "By the fitted force constants, the lowest optical mode at Γ is 132 cm⁻¹, with 100% of its kinetic energy on F; and the lowest mode of the waves that double the cell, at q = (0, 1/2, 1), is 72 cm⁻¹, moving the atoms mostly perpendicular to c, with 40% of its kinetic energy on F, 36% on Zn and 24% on Mn. A mode can be low because its atoms are heavy, so these shares needn't show which atom is held most loosely.", "A separate calculation of its harmonic spectrum, by frozen waves, found no imaginary mode at its own wavevectors."]}, "run_times": {"this_property": ["Drawing of randomly displaced supercells: 1 s on 4 vCPUs (AMD EPYC).", "r²SCAN+U single point, 126 runs (spin-polarised): from 7 s (32 atoms, 12 k-points) to 21 s (40 atoms, 12 k-points) on 16 vCPUs, summing to 23 min.", "r²SCAN+U single point, 48 runs (spin-polarised): from 11 s (24 atoms, 9 k-points) to 22 s (40 atoms, 6 k-points) on 4 vCPUs (AMD EPYC), summing to 11 min.", "PBEsol+U single point, 2 runs (8 atoms, spin-polarised): 6 s (100 k-points) and 12 s (432 k-points) on 4 vCPUs (AMD EPYC).", "PBEsol+U relaxation (8 atoms, 100 k-points, spin-polarised, 6 steps): 9 s on 4 vCPUs (AMD EPYC).", "PBEsol+U single point with band energies, 2 runs (8 atoms, 432 k-points, spin-polarised): 10 s (bands at 7 k-points) and 15 s (bands at 90 k-points) on 4 vCPUs (AMD EPYC).", "PBEsol+U DFPT permittivity and Born charges with their ground state (8 atoms, 196 k-points, further k-points of its own for the field's response, spin-polarised): 15 s on 16 vCPUs (AMD EPYC).", "phono3py and FourPhonon, phonon Boltzmann transport with three-phonon scattering and randomly sampled four-phonon processes, after a fit of force constants to given forces (8 atoms, 1,089 three-phonon q-points): 4.8 min on 16 vCPUs (AMD EPYC).", "Together these used 8.2 vCPU-hours."]}}